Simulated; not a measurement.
{"formula": "Ba3CdNb2O9", "space_group": "P-3m1", "property": "orbital make-up of the electronic states", "method": {"name": "r²SCAN, with Löwdin's projections of the states", "program": "our DFT code", "known_error": "In our tests on 61 crystals, our DFT code and VASP agreed within 0.05 eV on a centre and 1 point on a share nine times in ten, but another choice of orbitals often changes a share by 10 to 60% of itself, and typically moves a centre by 0.1 eV, or by 0.3 for an early metal's d and 0.7 for a metal's p."}, "notes": ["Our DFT code projects the states on free atoms' orbitals, made orthogonal by Löwdin's method, and our own script averages over energy, so counts and shares are approximate.", "A shell's centre is the mean energy of the middle 80% of its filled states, over all its element's atoms, and its marks are the means around their 10% and 90% points. Its count includes its share of the bonds, so a formally empty shell has one too.", "What a shell has below the lowest energy that is counted, as in the 2s bands of N, O and F, is left out, so its count can be short.", "In our tests against measurement (in arXiv:1505.05245 and arXiv:2007.11150), r²SCAN put the d states of Zn and Cd 1.6 to 3.2 eV too high.", "Energies are from the valence-band top, and states are counted down to −12 eV, or −17 for Ba 5p and Cd 4d. A shell may have gaps between its marks, so its centre is a mean and needn't be a level. Weight in a distant band can pull a mark far out, and the centre too.", "The shares of the highest filled and the lowest empty state are means over any states that are degenerate with them. Those within 0.3 eV can differ, since a flatter band nearby can outweigh that state.", "The rest of the states lies in shells that aren't named, such as most elements' outer s, or in no orbital, as between the atoms. Most metals' empty p shells aren't projected on, so their neighbours' counts and shares take in part of that weight.", "The empty d shell of Ba is projected on for the shares, and not for the counts.", "The d shell of Ba is wide enough to take in part of the neighbours' states, so its weight in the filled states can be too high.", "These states are calculated without spin–orbit coupling, which would split Ba 5p.", "The remaining notes are on the crystal's structure and ground state.", "In a wide-gap oxide of Ti, V, Nb, Ta, Mo or W, the gap in r²SCAN is typically 0 to 15% below the measured edge of absorption, by our tests."], "values": {"filled_shells": {"Ba 5p": {"electrons_per_atom": 5.9, "centre_eV": -10.63, "lower_mark_eV": -10.9, "upper_mark_eV": -9.6}, "Cd 4d": {"electrons_per_atom": 9.9, "centre_eV": -6.09, "lower_mark_eV": -6.4, "upper_mark_eV": -3.9}, "Nb 4d": {"electrons_per_atom": 2.6, "centre_eV": -3.23, "lower_mark_eV": -4.9, "upper_mark_eV": -2.1}, "O 2p": {"electrons_per_atom": 5.1, "centre_eV": -1.79, "lower_mark_eV": -4.0, "upper_mark_eV": -0.3}}, "shares_within_0.3_eV_of_the_valence_band_top_percent": {"O 2p": 93, "Cd 4d": 3, "Ba 5d": 1, "Nb 4d": 1, "the rest": 2}, "shares_within_0.3_eV_of_the_conduction_band_bottom_percent": {"Nb 4d": 70, "O 2p": 17, "Ba 5d": 8, "the rest": 5}, "shares_of_the_highest_filled_state_percent": {"O 2p": 94, "Cd 4d": 3, "the rest": 2}, "shares_of_the_lowest_empty_state_percent": {"Nb 4d": 68, "O 2p": 17, "Ba 5d": 6, "the rest": 8}}, "structure": {"cell": {"a": 5.891, "c": 7.273}, "sites": [["Ba", "1a", 0, 0, 0], ["Ba", "2d", "1/3", "2/3", 0.3323], ["Cd", "1b", 0, 0, 0.5], ["Nb", "2d", "1/3", "2/3", 0.8299], ["O", "3e", 0.5, 0, 0], ["O", "6i", 0.1766, 0.8234, 0.6859]], "relaxed_in": "r²SCAN", "starting_structure": "a calculated one from the Materials Project"}, "ground_state": {"method": "r²SCAN", "program": "our DFT code", "energy_above_hull_meV_per_atom": 0, "magnetic_order": "none"}, "notes_on_the_results": {"notes": ["The highest energy at which Ba 5p holds most of the states is −10.18 eV, and the next band begins 3.70 eV above that."]}, "run_times": {"this_property": ["Our DFT code, r²SCAN single point with density of states, 2 runs (15 atoms, 100 k-points, 968-point k-mesh for the density of states): 20 s each on 16 vCPUs (Intel Xeon).", "Of these, the runs added for the analysis of the shells (methods run: r²SCAN) used 5.3 vCPU-minutes.", "Of these, the runs added for the analysis of the band edges (methods run: r²SCAN) used 5.3 vCPU-minutes.", "A calculation may also rest on runs that weren't added for it."]}}